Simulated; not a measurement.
{"formula": "NaPb2ScO6", "space_group": "R3", "property": "orbital make-up of the electronic states", "method": {"name": "r²SCAN, with Löwdin's projections of the states", "program": "our DFT code", "known_error": "In our tests on 61 crystals, our DFT code and VASP agreed within 0.05 eV on a centre and 1 point on a share nine times in ten, but another choice of orbitals often changes a share by 10 to 60% of itself, and typically moves a centre by 0.1 eV, or by 0.3 for an early metal's d and 0.7 for a metal's p."}, "notes": ["Our DFT code projects the states on free atoms' orbitals, made orthogonal by Löwdin's method, and our own script averages over energy, so counts and shares are approximate.", "A shell's centre is the mean energy of the middle 80% of its filled states, over all its element's atoms, and its marks are the means around their 10% and 90% points. Its count includes its share of the bonds, so a formally empty shell has one too.", "What a shell has below the lowest energy that is counted, as in the 2s bands of N, O and F, is left out, so its count can be short.", "Energies are from the valence-band top, and states are counted down to −12 eV, or −17 for Pb 6s. A shell may have gaps between its marks, so its centre is a mean and needn't be a level. Weight in a distant band can pull a mark far out, and the centre too.", "The shares of the highest filled and the lowest empty state are means over any states that are degenerate with them. Those within 0.3 eV can differ, since a flatter band nearby can outweigh that state.", "The rest of the states lies in shells that aren't named, such as most elements' outer s, or in no orbital, as between the atoms. Most metals' empty p shells aren't projected on, so their neighbours' counts and shares take in part of that weight.", "The d shell of Sc is wide enough to take in part of the neighbours' states, so its weight in the filled states can be too high.", "These states are calculated without spin–orbit coupling, which would split Pb 6p.", "The remaining notes are on the crystal's structure and ground state.", "The gap in r²SCAN is typically 20 to 30% too narrow, by our tests."], "values": {"filled_shells": {"Pb 6s": {"electrons_per_atom": 1.0, "centre_eV": -6.48, "lower_mark_eV": -8.0, "upper_mark_eV": -4.2}, "Pb 6p": {"electrons_per_atom": 0.9, "centre_eV": -2.85, "lower_mark_eV": -4.0, "upper_mark_eV": -1.5}, "Sc 3d": {"electrons_per_atom": 1.1, "centre_eV": -1.94, "lower_mark_eV": -4.3, "upper_mark_eV": -0.7}, "O 2p": {"electrons_per_atom": 4.9, "centre_eV": -1.46, "lower_mark_eV": -4.0, "upper_mark_eV": -0.2}}, "shares_within_0.3_eV_of_the_valence_band_top_percent": {"O 2p": 96, "Sc 3d": 1, "the rest": 3}, "shares_within_0.3_eV_of_the_conduction_band_bottom_percent": {"O 2p": 55, "Pb 6s": 22, "Pb 6p": 1, "the rest": 21}, "shares_of_the_highest_filled_state_percent": {"O 2p": 97, "the rest": 2}, "shares_of_the_lowest_empty_state_percent": {"O 2p": 54, "Pb 6s": 20, "Pb 6p": 1, "the rest": 25}}, "structure": {"cell": {"a": 5.586, "c": 14.742}, "sites": [["Na", "3a", 0, 0, 0], ["Pb", "3a", 0, 0, 0.2184], ["Pb", "3a", 0, 0, 0.7211], ["Sc", "3a", 0, 0, 0.5104], ["O", "9b", 0.0024, 0.3141, 0.1195], ["O", "9b", 0.0682, 0.6932, 0.2784]], "relaxed_in": "r²SCAN", "starting_structure": "a calculated one from the Alexandria database"}, "ground_state": {"method": "r²SCAN", "program": "our DFT code", "energy_above_hull_meV_per_atom": 32, "magnetic_order": "none"}, "run_times": {"this_property": ["Our DFT code, r²SCAN single point with density of states (10 atoms, 6×6×6 k-mesh, 12×12×12 k-mesh for the density of states): 33 s on 16 vCPUs (Intel Xeon)."]}}